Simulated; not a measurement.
{"material": "amorphous Y₀.₇Ta₀.₃O₁.₈ on 4H-SiC", "family": "amorphous insulators on GaN and silicon carbide", "design": {"channel": "4H-SiC", "host": "Y", "guest": "Ta", "share": 0.3, "nitrogen": 0}, "what": "one cell of amorphous Y₀.₇Ta₀.₃O₁.₈", "formula": "Ta11Y25O65", "method": "Quenched from the melt with the learned potential PET-MAD, which also gave the vibrations, and relaxed with its cell in r²SCAN (our DFT code). The gap with vibrations is from one snapshot, so its difference from the gap at rest is noisy. A gap is at Γ. It passes over one filled level for every 20 anions, and up to as many empty ones that are spread over fewer than ten atoms. The optical permittivity is from r²SCAN in VASP.", "check_against_measurements": {"summary": "Barriers for holes were compared with 18 photoemission values from three groups, mostly of simple oxides on GaN. A change of insulator within one group's values was 0.63 eV off, against 1.03 eV for predicting no change, but among the metal oxides alone it was hardly better than predicting no change. Barriers for electrons failed the same check (1.6 eV off, no better than no change), and oxynitrides, the interface's own dipole and the other properties are unchecked.", "properties": {"barrier for holes": {"bar": "missed, with an error in a change of 0.63 eV, where 0.5 was allowed and predicting no change gives 1.03", "least_change_taken_as_resolved": "0.65 eV"}}, "failed": {"barrier for electrons": "an error in a change of 1.63 eV, against a bar of 0.50 and 1.60 for predicting no change"}}, "known_limit": "Against 12 measured cases on GaN and SiC, ten of this method's conduction edges were within about 0.8 eV, as often high as low. MgO's was about 3 eV too low, and that of an oxide of Al and Ti 1.5 eV too high. So a change in the barrier for electrons between insulators was no better than predicting none.", "caveats": ["By our own rule, a cell is partly crystallised if its cations' strongest Bragg peak is over half a perfect crystal's. Glassy ones have 0.15 to 0.4 of it, and some lie between.", "The hybrid's gaps of these glasses can miss those of real films by about 2 eV either way. Silica's is 9.9 eV against a measured 8.9 (Afanas'ev and Stesmans, 2000), and MgO's barriers on GaN are 2.3 eV for holes and 0.1 for electrons, against a measured 1.2 and 2.8 (Supardan and colleagues, 2019)."], "quench_ps": 13.8, "partly_crystallised": false, "density_g_cm3": 6.021, "optical_permittivity_zz": 3.911, "gap_ev": {"r2scan": 4.282, "hse06": 5.357, "dielectric_dependent_pbe0": 6.179, "dielectric_dependent_pbe0_with_vibrations": 5.714}, "cations": {"Ta": {"anions_around": 5.636, "median_bond_angstrom": 1.964}, "Y": {"anions_around": 6.48, "median_bond_angstrom": 2.296}}, "largest_force_left_ev_angstrom": 0.04, "structure_from_learned_potential": {"lattice_angstrom": [[11.333, 0.0, 0.0], [0.0, 11.333, 0.0], [0.0, 0.0, 11.333]], "sites_fractional": [["O", 0.3875, 0.4311, 0.7678], ["O", 0.2405, 0.2524, 0.6859], ["O", 0.7586, 0.092, 0.621], ["O", 0.9861, 0.9459, 0.3349], ["Y", 0.4896, 0.3296, 0.2016], ["Y", 0.3719, 0.0607, 0.275], ["O", 0.3076, 0.6897, 0.5311], ["Y", 0.0764, 0.1309, 0.311], ["O", 0.0223, 0.8103, 0.1323], ["O", 0.0267, 0.2299, 0.1485], ["Ta", 0.7198, 0.9567, 0.7201], ["O", 0.4662, 0.7153, 0.278], ["Y", 0.4124, 0.6026, 0.1154], ["O", 0.0097, 0.7654, 0.8891], ["O", 0.7824, 0.8547, 0.5926], ["Ta", 0.2253, 0.096, 0.5585], ["Ta", 0.1164, 0.7494, 0.0135], ["Y", 0.4519, 0.0615, 0.777], ["O", 0.1465, 0.3261, 0.9356], ["Y", 0.7076, 0.6759, 0.6043], ["O", 0.5727, 0.4963, 0.1116], ["Y", 0.0323, 0.4174, 0.0748], ["Y", 0.8183, 0.7823, 0.9119], ["Ta", 0.0016, 0.5496, 0.3773], ["O", 0.8891, 0.4148, 0.4125], ["O", 0.7843, 0.6366, 0.0329], ["O", 0.6503, 0.2801, 0.5244], ["O", 0.1921, 0.0194, 0.1857], ["O", 0.1373, 0.5865, 0.0243], ["O", 0.1355, 0.5676, 0.7141], ["Y", 0.243, 0.3835, 0.3593], ["O", 0.5109, 0.6606, 0.6715], ["O", 0.5195, 0.2513, 0.7442], ["Ta", 0.569, 0.8444, 0.3224], ["O", 0.3621, 0.4392, 0.0199], ["O", 0.3998, 0.1584, 0.5643], ["O", 0.0869, 0.4552, 0.2616], ["O", 0.4296, 0.8566, 0.809], ["O", 0.2915, 0.986, 0.6729], ["O", 0.6535, 0.5579, 0.429], ["Y", 0.454, 0.5938, 0.4351], ["Y", 0.8293, 0.2544, 0.2196], ["Ta", 0.728, 0.4101, 0.4548], ["Ta", 0.1449, 0.6563, 0.5678], ["O", 0.6826, 0.3688, 0.2932], ["O", 0.8991, 0.1633, 0.3765], ["O", 0.8125, 0.6078, 0.7928], ["Y", 0.7313, 0.2721, 0.7069], ["O", 0.514, 0.949, 0.1932], ["Y", 0.8729, 0.0023, 0.484], ["Y", 0.6187, 0.0464, 0.0472], ["O", 0.5563, 0.9755, 0.64], ["O", 0.1083, 0.692, 0.3877], ["O", 0.8704, 0.9451, 0.7941], ["O", 0.5102, 0.775, 0.008], ["O", 0.2923, 0.2414, 0.2139], ["O", 0.1064, 0.079, 0.8913], ["O", 0.9001, 0.6203, 0.2741], ["Y", 0.9438, 0.4978, 0.6969], ["Ta", 0.7915, 0.4998, 0.9335], ["O", 0.9567, 0.6148, 0.5409], ["O", 0.638, 0.0491, 0.8449], ["O", 0.2198, 0.9962, 0.4241], ["Ta", 0.3915, 0.3175, 0.646], ["O", 0.2738, 0.7815, 0.1049], ["O", 0.3853, 0.4897, 0.2823], ["O", 0.755, 0.9022, 0.0357], ["O", 0.6613, 0.7977, 0.7892], ["Ta", 0.3683, 0.8581, 0.9725], ["Y", 0.0722, 0.2251, 0.7801], ["O", 0.9508, 0.4669, 0.8984], ["O", 0.7019, 0.7691, 0.2515], ["O", 0.1023, 0.8055, 0.6201], ["O", 0.5071, 0.1817, 0.3231], ["O", 0.1804, 0.2225, 0.4497], ["Y", 0.829, 0.9122, 0.2055], ["O", 0.8363, 0.4208, 0.0939], ["O", 0.7139, 0.3592, 0.8798], ["Y", 0.2417, 0.4946, 0.8749], ["O", 0.705, 0.9661, 0.3779], ["Y", 0.7232, 0.5737, 0.206], ["O", 0.9188, 0.3057, 0.709], ["O", 0.3967, 0.4119, 0.5122], ["O", 0.4543, 0.9492, 0.4182], ["O", 0.3896, 0.0224, 0.9766], ["O", 0.5358, 0.2294, 0.0434], ["Y", 0.4186, 0.843, 0.5913], ["Y", 0.1908, 0.1606, 0.0479], ["Y", 0.0762, 0.9226, 0.7731], ["Y", 0.1429, 0.851, 0.2873], ["O", 0.3635, 0.6542, 0.9], ["Ta", 0.518, 0.6916, 0.8347], ["O", 0.7625, 0.0962, 0.1596], ["O", 0.142, 0.4929, 0.4855], ["O", 0.5665, 0.7631, 0.4804], ["O", 0.6047, 0.5622, 0.8846], ["O", 0.2103, 0.8499, 0.9036], ["Y", 0.583, 0.0982, 0.4754], ["O", 0.7542, 0.4646, 0.6178], ["Y", 0.519, 0.3788, 0.9221], ["O", 0.0713, 0.0754, 0.6284]]}, "structure_after_r2scan": {"lattice_angstrom": [[11.088, 0.047, 0.333], [0.047, 11.395, -0.085], [0.333, -0.085, 11.476]], "sites_fractional": [["O", 0.394, 0.4365, 0.7744], ["O", 0.2373, 0.2666, 0.6987], ["O", 0.7588, 0.092, 0.6235], ["O", 0.9907, 0.9529, 0.3271], ["Y", 0.4959, 0.328, 0.2147], ["Y", 0.3781, 0.0672, 0.2877], ["O", 0.3008, 0.7036, 0.5365], ["Y", 0.0857, 0.1385, 0.3205], ["O", 0.0152, 0.8152, 0.1385], ["O", 0.0411, 0.2219, 0.1568], ["Ta", 0.7163, 0.9538, 0.7156], ["O", 0.4467, 0.7266, 0.2913], ["Y", 0.4108, 0.6076, 0.1306], ["O", 0.9907, 0.7707, 0.896], ["O", 0.784, 0.8601, 0.5814], ["Ta", 0.2182, 0.1092, 0.5685], ["Ta", 0.1, 0.7493, 0.0101], ["Y", 0.4455, 0.0637, 0.7853], ["O", 0.1848, 0.3037, 0.9529], ["Y", 0.7185, 0.6802, 0.581], ["O", 0.5709, 0.49, 0.1109], ["Y", 0.0716, 0.4039, 0.0903], ["Y", 0.7935, 0.7587, 0.9039], ["Ta", 0.0029, 0.5638, 0.3745], ["O", 0.9009, 0.4222, 0.4224], ["O", 0.8009, 0.6085, 0.0208], ["O", 0.6488, 0.2824, 0.5221], ["O", 0.2083, 0.0188, 0.1952], ["O", 0.1149, 0.5874, 0.0184], ["O", 0.126, 0.5886, 0.7106], ["Y", 0.2447, 0.3889, 0.3844], ["O", 0.5075, 0.6471, 0.6501], ["O", 0.5187, 0.2478, 0.7464], ["Ta", 0.5672, 0.8431, 0.3195], ["O", 0.3488, 0.4706, 0.0187], ["O", 0.3955, 0.1707, 0.5577], ["O", 0.1059, 0.4643, 0.2711], ["O", 0.4278, 0.8575, 0.801], ["O", 0.2904, 0.9979, 0.6771], ["O", 0.6565, 0.5555, 0.4261], ["Y", 0.4552, 0.5998, 0.4465], ["Y", 0.8375, 0.2419, 0.2098], ["Ta", 0.7322, 0.4091, 0.4509], ["Ta", 0.1349, 0.6763, 0.5705], ["O", 0.698, 0.3724, 0.2877], ["O", 0.8923, 0.1682, 0.3736], ["O", 0.8481, 0.5756, 0.7964], ["Y", 0.7292, 0.2775, 0.7015], ["O", 0.5172, 0.9484, 0.1951], ["Y", 0.8691, 0.0002, 0.473], ["Y", 0.619, 0.0425, 0.0462], ["O", 0.5534, 0.9817, 0.6394], ["O", 0.1135, 0.6979, 0.3882], ["O", 0.8574, 0.934, 0.7952], ["O", 0.4969, 0.7599, 0.9979], ["O", 0.2974, 0.2463, 0.251], ["O", 0.0837, 0.0817, 0.9049], ["O", 0.9014, 0.6183, 0.2687], ["Y", 0.9569, 0.479, 0.6508], ["Ta", 0.8406, 0.472, 0.9253], ["O", 0.9317, 0.6346, 0.532], ["O", 0.628, 0.0352, 0.8484], ["O", 0.2144, 0.0113, 0.4337], ["Ta", 0.3942, 0.3223, 0.6535], ["O", 0.2622, 0.7719, 0.0981], ["O", 0.3924, 0.4912, 0.296], ["O", 0.7437, 0.8842, 0.0338], ["O", 0.6575, 0.7829, 0.7668], ["Ta", 0.3599, 0.848, 0.9618], ["Y", 0.0642, 0.2372, 0.8057], ["O", 0.0034, 0.4215, 0.8866], ["O", 0.6967, 0.7582, 0.2416], ["O", 0.0829, 0.8226, 0.6204], ["O", 0.5307, 0.1768, 0.3188], ["O", 0.1605, 0.2345, 0.4719], ["Y", 0.83, 0.9071, 0.1935], ["O", 0.8696, 0.4063, 0.0915], ["O", 0.7259, 0.3595, 0.8838], ["Y", 0.2309, 0.5007, 0.868], ["O", 0.7088, 0.9611, 0.3683], ["Y", 0.7323, 0.5599, 0.1943], ["O", 0.9185, 0.3007, 0.7016], ["O", 0.3924, 0.4213, 0.5249], ["O", 0.4562, 0.9559, 0.423], ["O", 0.3782, 0.0148, 0.9757], ["O", 0.5286, 0.2315, 0.049], ["Y", 0.415, 0.8562, 0.5899], ["Y", 0.1968, 0.1342, 0.0409], ["Y", 0.0613, 0.9309, 0.7825], ["Y", 0.1487, 0.8534, 0.2764], ["O", 0.339, 0.6678, 0.8707], ["Ta", 0.5051, 0.6816, 0.8097], ["O", 0.7742, 0.0872, 0.1412], ["O", 0.1185, 0.5021, 0.5029], ["O", 0.5711, 0.768, 0.4756], ["O", 0.5914, 0.5646, 0.8712], ["O", 0.1938, 0.8598, 0.9107], ["Y", 0.5864, 0.1003, 0.4769], ["O", 0.7522, 0.4643, 0.6126], ["Y", 0.5177, 0.3906, 0.9361], ["O", 0.0689, 0.0876, 0.6542]]}, "run_times": ["r²SCAN and HSE06 on the channel's crystal in our DFT code (8 atoms): 8 s on 16 vCPUs (Intel Xeon).", "melt, quench and vibrations of the glass with PET-MAD, 6 runs (101 atoms): 1,270 to 1,423 s each on 4 vCPUs (AMD EPYC).", "r²SCAN relaxation of the glass in our DFT code, 6 runs (101 atoms): 115 to 1,038 s each on 16 vCPUs (AMD EPYC, Intel Xeon).", "levels of the glass in our DFT code, once with HSE06 and twice with dielectric-dependent PBE0, 6 runs (101 atoms): 307 to 433 s each on 16 vCPUs (Intel Xeon).", "melt and quench of the insulator on the channel with PET-MAD, 10 runs (275 atoms): 508 to 1,639 s each on 16 vCPUs (AMD EPYC, Intel Xeon).", "r²SCAN relaxation of the stack in our DFT code, 10 runs (371 atoms): 217 to 518 s each on 16 vCPUs (Intel Xeon)."]}